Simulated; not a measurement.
{"formula": "Ni3Sn4", "space_group": "R-3m", "property": "shifts of the vibrations at Γ with pressure", "method": {"name": "harmonic modes at Γ, from force constants by perturbation theory in r²SCAN, in cells with 2% less and more volume, with the shape and atoms relaxed", "program": "The DFT code, with our own scripts for the modes and their slopes", "known_error": "In our only test on a metal, Sb, the slope was nearly twice the measured one, while in 14 insulators without moments, half of 62 measured slopes, all under 10 cm⁻¹ per GPa, were met within 0.4."}, "notes": ["A Grüneisen parameter is −d ln ν/d ln V, and a slope is that times the frequency over the bulk modulus, both at zero pressure and 0 K.", "In our tests, two codes' Grüneisen parameters differed by up to 0.15 for lines above 170 cm⁻¹, and mostly by up to 0.4 for those from 90 to 150, and none under 90 was compared. For a line near 90 cm⁻¹ that pressure softens fast, they were −5.9 and −4.4.", "In our tests on 20 non-magnetic metals in r²SCAN, 1.5 times the k-points along each axis changed the highest line's Grüneisen parameter by 3% or less in 18, and by 10 and 14% in the other two.", "The k-points can move a metal's low modes far: in our tests a denser mesh raised one by half in one metal, and made a large imaginary one real in another.", "The values leave out spin–orbit coupling.", "The remaining notes are on the crystal's structure and ground state.", "r²SCAN puts grey tin, the reference for Sn, about 0.1 eV per atom too far below white tin, the metal (against the real difference in Mehl et al., arXiv:2010.07168). So a metal's formation energy can be about 0.1 eV too high for each Sn atom, as our fit to measured intermetallics also finds, with a wide scatter. That changes its energy above the hull only where elemental Sn is a competing phase."], "caution": "Some of these results are doubtful; see the notes after them.", "structure": {"cell": {"a": 4.1, "c": 26.272}, "sites": [["Ni", "3a", 0, 0, 0], ["Ni", "6c", 0, 0, 0.0951], ["Sn", "6c", 0, 0, 0.2014], ["Sn", "6c", 0, 0, 0.3789]], "relaxed_in": "r²SCAN", "starting_structure": "a calculated one from the Alexandria database"}, "values": {"highest_mode_slope_cm-1_per_GPa": 4.7, "highest_mode_gruneisen_parameter": 2.21, "least_gruneisen_parameter_of_modes_from_50_cm-1": 1.9, "modes": [{"frequency_cm-1": 89, "symmetry": "Eg", "allowed_in": "Raman", "gruneisen_parameter": 1.9, "slope_cm-1_per_GPa": 1.5, "kinetic_energy_and_motion": "Sn 69%, Ni 31%"}, {"frequency_cm-1": 93, "symmetry": "Eu", "allowed_in": "infrared", "gruneisen_parameter": 2.1, "slope_cm-1_per_GPa": 1.8, "kinetic_energy_and_motion": "Sn 72%, Ni 28%"}, {"frequency_cm-1": 120, "symmetry": "A1g", "allowed_in": "Raman", "gruneisen_parameter": 2.1, "slope_cm-1_per_GPa": 2.2, "kinetic_energy_and_motion": "Sn 95%"}, {"frequency_cm-1": 121, "symmetry": "A2u", "allowed_in": "infrared", "gruneisen_parameter": 1.9, "slope_cm-1_per_GPa": 2.1, "kinetic_energy_and_motion": "Sn 99%"}, {"frequency_cm-1": 137, "symmetry": "Eg", "allowed_in": "Raman", "gruneisen_parameter": 2.1, "slope_cm-1_per_GPa": 2.6, "kinetic_energy_and_motion": "Sn 92%"}, {"frequency_cm-1": 146, "symmetry": "A2u", "allowed_in": "infrared", "gruneisen_parameter": 2.3, "slope_cm-1_per_GPa": 3.1, "kinetic_energy_and_motion": "Ni 73%, Sn 27%"}, {"frequency_cm-1": 153, "symmetry": "A1g", "allowed_in": "Raman", "gruneisen_parameter": 2.2, "slope_cm-1_per_GPa": 3.0, "kinetic_energy_and_motion": "Sn 99%"}, {"frequency_cm-1": 176, "symmetry": "Eu", "allowed_in": "infrared", "gruneisen_parameter": 2.27, "slope_cm-1_per_GPa": 3.6, "kinetic_energy_and_motion": "Ni 71%, Sn 29%"}, {"frequency_cm-1": 199, "symmetry": "A1g", "allowed_in": "Raman", "gruneisen_parameter": 2.14, "slope_cm-1_per_GPa": 3.8, "kinetic_energy_and_motion": "Ni 94%"}, {"frequency_cm-1": 206, "symmetry": "Eu", "allowed_in": "infrared", "gruneisen_parameter": 2.11, "slope_cm-1_per_GPa": 3.9, "kinetic_energy_and_motion": "Ni 74%, Sn 26%"}, {"frequency_cm-1": 211, "symmetry": "Eg", "allowed_in": "Raman", "gruneisen_parameter": 2.09, "slope_cm-1_per_GPa": 4.0, "kinetic_energy_and_motion": "Ni 61%, Sn 39%"}, {"frequency_cm-1": 238, "symmetry": "A2u", "allowed_in": "infrared", "gruneisen_parameter": 2.21, "slope_cm-1_per_GPa": 4.7, "kinetic_energy_and_motion": "Ni 99%"}], "bulk_modulus_GPa": 111, "percent_change_of_axes_for_1_percent_of_volume": {"a": 0.32, "c": 0.35}}, "ground_state": {"method": "r²SCAN", "program": "dft", "energy_above_hull_meV_per_atom": 12, "magnetic_order": "none"}, "notes_on_the_results": {"notes": ["If it's really a metal, free electrons largely hide the infrared lines.", "A separate calculation of its harmonic spectrum, by frozen waves, found no imaginary mode at its own wavevectors.", "The remaining notes are on the crystal's structure and ground state.", "Another structure of this formula, a measured one (COD 2106093) in space group C2/m, lies 5 meV per atom below the crystal."]}, "run_times": {"this_property": ["r²SCAN relaxation in a fixed cell, 5 runs (7 atoms, 722 k-points): from 7 s (1 step) to 11 s (4 steps) on 16 vCPUs (AMD EPYC), summing to 45 s.", "r²SCAN DFPT Γ-point phonons with their ground state, 3 runs (7 atoms, 722 k-points): 20 to 21 min each on 16 vCPUs (AMD EPYC), summing to 62 min.", "Together these used 17 vCPU-hours."]}}